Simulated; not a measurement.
{"formula": "SrO", "space_group": "Fm-3m", "property": "the optical frequencies, with the atoms that move in each", "method": {"name": "lattice dynamics at Γ, starting from the crystal as relaxed in PBEsol", "program": "our DFT code", "run_in": "PBEsol", "as_run": ["Our DFT code calculated the vibrations at Γ by perturbation theory in PBEsol, for the relaxed crystal."], "in_general": "The harmonic frequencies at the zone centre of the primitive cell are calculated in the ground state's own method and magnetic order, for a metal or an insulator. They leave out the longitudinal shift, anharmonicity and the rest of the zone, so they can't show that a crystal is stable. Against 15 or more crystals' measurements, r²SCAN's and HSE06's highest frequency was typically 2 or 3% off, more if soft. Our DFT code gives the force constants, or VASP the forces on displaced atoms, from which our own scripts take them. The scripts impose the crystal's symmetry and the acoustic sum rule, and find the modes."}, "notes": ["Our DFT code calculated the vibrations at Γ by perturbation theory in PBEsol, for the relaxed crystal."], "values": {"lowest_optical_vibration_at_Γ_in_cm⁻¹": 203, "highest_vibration_at_Γ_without_the_longitudinal_shift_in_cm⁻¹": 203}, "structure": {"cell": {"a": 5.122}, "sites": [["Sr", "4a", 0, 0, 0], ["O", "4b", 0.5, 0.5, 0.5]], "relaxed_in": "PBEsol", "starting_structure": "a measured one from the Crystallography Open Database"}, "notes_on_the_results": {"notes": ["Optical vibrations at Γ in cm⁻¹: 203 (×3). Its kinetic energy is 85% O and 15% Sr. In a polar crystal these are the transverse frequencies.", "Each element's frequency in cm⁻¹, if one of its atoms moved in every primitive cell, all in step, with the other atoms held, as a root mean square over sites and directions: Sr 80 and O 187. That leaves out the forces between an atom and its own copies, the nearest 3.6 Å away, so an atom that moved alone could be far faster. The root mean square of all the frequencies at Γ, with the three acoustic ones as zero, is 144 cm⁻¹."]}, "run_times": {"this_calculation": ["Our DFT code, PBEsol DFPT Γ-point phonons with their ground state (2 atoms, 7×7×7 k-mesh): 1 s on 4 vCPUs (Intel Xeon)."]}}